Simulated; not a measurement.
{"step": "PtI2* → PtI* + I*", "face": "Pt(111)", "about": "Part of a network of reactions for the thermal atomic layer deposition of Pt on itself. The slab was cut from the crystal at rev-vdW-DF2's lattice (a = 3.954 Å), and is 6.8 Å thick, with its lowest 50% of atoms held. In rev-vdW-DF2's tests of this slab with Cl, CO and an adatom, a finer k-mesh than the energies' moved an energy of adsorption by up to 0.02 eV (1.5%), a wider cell (where the site was the same) by 0.03 eV (1.7%), and more held layers by 0.04 eV (2.7%), where the percentages are of those energies' mean size.", "method": "Plane-wave PAW DFT in our DFT code. rev-vdW-DF2 made the structures and vibrations, from starts that learned potentials proposed, and r²SCAN+rVV10, optB88-vdW and RPBE are single points on those structures. optB88-vdW is close kin to rev-vdW-DF2, so their agreement shows little, and RPBE has no dispersion, so it binds large fragments too weakly. A star marks what is adsorbed. Each fragment is alone in its cell on a clean face, where a film that grows is crowded and rough. Energies are electronic, with no zero-point energy unless they say so. The slab is Pt76, with its lowest 38 atoms held, in a cell of 1.29 nm² by 22.5 Å, with a dipole correction. Its k-mesh is 2×2 shifted for structures and 3×3 shifted for energies, which are extrapolated from a Gaussian smearing of 0.2 eV. Each energy had a search for lower electronic states. rev-vdW-DF2's also tested for a magnet, and the other methods have spin only where it found one. Wavenumbers are with the slab held still, so by the reduced mass the stretch of a bond to one of its atoms is too low, by up to about half where that atom is much the lighter. Reactants and products are each at their lowest found, and apart, from runs that aren't among those timed here. Atoms count as bonded within 1.22 times the sum of their covalent radii plus 0.1 Å, and hollows of different stacking aren't told apart.", "search": "The learned potential PET-MAD began 18 scans and 40 guesses with the bonds half made, and refined the lowest, which it also tried at 24 other places. Another learned potential climbed from 32 copies of the lowest tops. DFT tried 2 of the lowest paths, and a lower one may exist. Moves between sites and conformers are taken to be faster than the step. One calculator jumped between all these structures, which is the likely cause of any warning on its trajectory's energy.", "known_errors": ["Against 15 barriers of small molecules on Ru, Rh, Ir and NiAl, derived from measurements (three are those of functionals that match molecular beams, one of them RPBE), the mean absolute error was 0.41 eV (46% of the mean size) in rev-vdW-DF2, 0.50 (55%) in r²SCAN+rVV10, 0.35 (39%) in optB88-vdW and 0.16 (18%) in RPBE. On average rev-vdW-DF2 put the 7 from the gas 0.56 eV (77%) too low, the 5 splittings on the surface 0.29 eV (31%) too low and the 3 recombinations 0.28 eV (22%) too high. In rev-vdW-DF2, 29 differences between them of over 0.2 eV (0.87 on average) were 58% off, and 86% had the right sign. So rev-vdW-DF2 missed our pass mark (0.2 eV and 25%, with differences under 50% off and 85% right in sign). RPBE met it. Trends between faces are barely tested. No measured case had a halogen, a precursor or a large ligand, or was on Mo or a silicide.", "In all 26 whole reactions that were checked against tabulated enthalpies (of metal halides, carbonyls and RuO₄), all four methods put the way from the gaseous precursor to the film too far uphill, by a mean 1.6 to 1.9 eV a molecule (47% to 57% of the mean size). Their spread doesn't show this error, and how it's shared among the steps is unknown.", "A random 162 steps were searched again on PET-MAD alone, about three times as hard and from another seed. In rev-vdW-DF2 its top was over 0.1 eV lower (about 14% of a typical barrier) in 24, and that much higher in 11. Only 10 of the lower ones were converged saddles that lead to the products, and those were at most 0.5 eV lower.", "As a test of the program alone, VASP made r²SCAN+rVV10 single points on the same structures for 1099 steps of smaller fragments without spin. Its barriers differed from our DFT code's by a mean 0.004 eV (0.6% of their mean size), and by at most 0.03."], "outcome": "The top is a saddle that was converged on DFT's forces, with a negative curvature along its mode. DFT relaxations from its two sides gave the structures before and after it. Those could stop at 0.05 eV/Å, so either may be a shelf and no true minimum.", "top_above_the_reactants_eV": {"rev-vdW-DF2": 0.27, "r²SCAN+rVV10": 0.25, "optB88-vdW": 0.29, "RPBE": 0.34, "range": "0.09 eV, 31% of their mean size (0.04 eV without RPBE)"}, "reaction_energy_eV": {"rev-vdW-DF2": 0.0, "r²SCAN+rVV10": -0.11, "optB88-vdW": 0.06, "RPBE": 0.08, "range": "0.19 eV, of values near zero (0.17 eV without RPBE)", "signs": "differ"}, "rates": {"about": "By transition-state theory, at kT/h over the highest in free energy of the top and the two sides, with no tunnelling, diffusion or count of equivalent paths. Where two fragments meet, a constant is per site, and is to be multiplied by both coverages. The adsorbate's atoms vibrate harmonically on a rigid slab, with imaginary modes and those under 50 cm⁻¹ raised to that, which understates the entropy of what is loosely bound.", "°C": [200, 300, 400], "forward": {"rev-vdW-DF2_zero_point_change_to_the_top_eV": -0.01, "rev-vdW-DF2_prefactor_over_the_top_at_300_°C_per_s": "1.8e+12", "log10_rate_constant_per_s": {"rev-vdW-DF2": [9.4, 9.9, 10.3], "r²SCAN+rVV10": [9.7, 10.1, 10.5], "optB88-vdW": [9.2, 9.7, 10.1], "RPBE": [8.7, 9.3, 9.8], "range": [1.0, 0.8, 0.7], "range_without_RPBE": [0.5, 0.4, 0.4]}}, "backward": {"rev-vdW-DF2_zero_point_change_to_the_top_eV": -0.01, "rev-vdW-DF2_prefactor_over_the_top_at_300_°C_per_s": "2.3e+12", "log10_rate_constant_per_s": {"rev-vdW-DF2": [9.5, 10.0, 10.4], "r²SCAN+rVV10": [8.6, 9.3, 9.8], "optB88-vdW": [9.9, 10.4, 10.7], "RPBE": [9.7, 10.1, 10.5], "range": [1.3, 1.1, 0.9], "range_without_RPBE": [1.3, 1.1, 0.9]}}}, "in_rev-vdW-DF2": {"apart": {"PtI2*": "Pt to 3 Pt; I to 1 Pt (×2)", "PtI*": "Pt to 3 Pt; I to 1 Pt", "I*": "I to 3 Pt"}, "along_the_path": {"before": {"eV_against_the_top_on_the_structures_mesh": -0.26, "parting_Pt1–I2_Å": 2.62, "bonded": "Pt to 3 Pt; I to 1 Pt (×2)"}, "top": {"eV_against_the_top_on_the_structures_mesh": 0.0, "parting_Pt1–I2_Å": 3.78, "bonded": "Pt to 3 Pt; I to 3 Pt; I to 1 Pt"}, "after": {"eV_against_the_top_on_the_structures_mesh": -0.03, "parting_Pt1–I2_Å": 4.29, "bonded": "Pt to 3 Pt; I to 3 Pt; I to 1 Pt"}}, "at_the_top": {"bonds_to_the_slab_Å": {"Pt1–Pt(s)": [2.58, 2.58, 2.63], "I2–Pt(s)": [2.67, 2.67, 3.15], "I3–Pt(s)": [2.69]}, "own_bonds_Å": {"Pt1–I3": 2.6}, "bader_charge_e": 0.12, "bader_charges_e": {"Pt1": -0.06, "I2": 0.1, "I3": 0.08}, "work_function_eV": {"clean": 5.95, "with_it": 5.34}, "d_band_centre_of_the_bonded_atoms_when_clean_eV": -2.18, "largest_move_of_a_slab_atom_Å": 0.16, "wavenumbers_cm-1": "14i 34 61 73 80 101 121 134 154", "structure_Å": "Pt1 0.00 0.00 1.92; I2 -3.42 -1.58 2.26; I3 1.48 -1.98 2.73; Pt(s) 1.61 0.44 -0.04; Pt(s) -0.78 -1.38 -0.11; Pt(s) -1.07 1.55 0.08; Pt(s) -5.60 -1.85 0.00; Pt(s) -3.03 -3.05 0.06; Pt(s) -3.34 -0.10 0.04; Pt(s) 1.85 -2.43 0.10"}}, "run_times": ["a search for a fragment's poses with the learned potential PET-MAD (79 atoms): 320 s on 16 vCPUs (Intel Xeon).", "a search for a step's saddles with the learned potential PET-MAD (79 atoms): 756 s on 16 vCPUs (Intel Xeon).", "rev-vdW-DF2 search for a saddle and its ends in our DFT code, with the learned potential PET-MAD choosing the steps (79 atoms): 1,211 s on 16 vCPUs (Intel Xeon).", "rev-vdW-DF2 relaxation of a slab in our DFT code (76 atoms): 85 s on 16 vCPUs (Intel Xeon).", "rev-vdW-DF2 single point on a slab in our DFT code, with a search for lower electronic states, 3 runs (76 to 79 atoms): 46 to 482 s each on 16 vCPUs (AMD EPYC, Intel Xeon).", "r²SCAN+rVV10 single point on a slab in our DFT code, with a search for lower electronic states, 2 runs (76 to 79 atoms): 208 to 224 s each on 16 vCPUs (AMD EPYC).", "optB88-vdW single point on a slab in our DFT code, with a search for lower electronic states, 2 runs (76 to 79 atoms): 71 to 72 s each on 16 vCPUs (AMD EPYC).", "RPBE single point on a slab in our DFT code, with a search for lower electronic states, 2 runs (76 to 79 atoms): 56 to 78 s each on 16 vCPUs (AMD EPYC).", "searches for saddles and their ends with a learned potential, and not DFT (79 atoms): 24 s on one shared H100.", "rev-vdW-DF2 force constants of an adsorbate by finite differences in our DFT code (79 atoms): 378 s on 16 vCPUs (AMD EPYC)."]}